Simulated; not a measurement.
{"formula": "MoCo8", "space_group": "I4/mmm", "property": "Bader charges", "method": {"name": "r²SCAN, with Bader's analysis of the density", "program": "our DFT code", "known_error": "In our tests on over 100 crystals, our DFT code's and VASP's mean charges of an element differed by 0.01 e in the median, and by about 0.3 e at most, in perchlorates, where our DFT code's match a calculation with all the electrons."}, "notes": ["A Bader charge is not an oxidation state: in a salt it's usually smaller, and in an alloy it also counts how the atoms share the space.", "Our own script averages the atoms' charges, and gives any maximum of the density on a bond between two like atoms of a non-metal or metalloid to those atoms.", "Electrons between the atoms, as in an electride, count as an atom's unless the density has a maximum there.", "The remaining notes are on the crystal's structure and ground state.", "r²SCAN puts the magnetic metals Cr, Fe and Co too low in energy beside many of their compounds, so one that has been made can seem unstable, most of all where that element is among its competing phases.", "r²SCAN can give a metal moments that are too large, or that the real one lacks, and can choose the wrong order."], "structure": {"cell": {"a": 7.566, "c": 3.562}, "sites": [["Mo", "2a", 0, 0, 0], ["Co", "8h", 0.3289, 0.3289, 0], ["Co", "8i", 0.3388, 0, 0]], "relaxed_in": "r²SCAN", "starting_structure": "a calculated one from the Alexandria database"}, "values": {"mean_charges_e": {"Mo": 0.51, "Co": -0.06}, "mean_basin_volumes_Å3": {"Mo": 13.5, "Co": 11.1}}, "ground_state": {"method": "r²SCAN", "program": "our DFT code", "energy_above_hull_meV_per_atom": 143, "magnetic_order": "ferromagnetic"}, "run_times": {"this_property": ["Our DFT code, r²SCAN single point with Bader charges (9 atoms, 1,029 k-points, spin-polarised): 3.9 min on 4 vCPUs (Intel Xeon)."]}}